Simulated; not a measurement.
{"formula": "CaBiO(CO3)F", "space_group": "Pcca", "property": "point defect", "of": {"defect": "F vacancy"}, "method": {"name": "DD-RSH-CAM supercell at one k-point, with the atoms held where r²SCAN left them after a search in PBEsol, and corrected for its size", "program": "VASP 6.6.1, with our DFT code for the band gap and the permittivities, and pydefect 0.10.1 for the correction", "known_error": "Seven anion vacancies' levels were 0.2 eV from measured ones on average."}, "notes": ["The remaining notes are on the crystal's structure and ground state.", "With spin–orbit coupling a gap in r²SCAN is usually too narrow, so it needn't be nearer the real one than the gap without."], "caution": "Some of these results are doubtful; see the notes after them.", "values": {"host_band_gap_eV": 5.59, "stable_charges": [1, 0], "transition_levels": [{"charges": "+1/0", "above_valence_band_eV": 5.59, "below_conduction_band_eV": 0.0, "kind": "shallow donor"}]}, "structure": {"cell": {"a": 5.354, "b": 13.591, "c": 5.359}, "sites": [["Ca", "4c", 0, 0.4006, 0.25], ["Bi", "4c", 0, 0.0945, 0.25], ["C", "4c", 0, 0.7439, 0.25], ["O", "4c", 0, 0.8406, 0.25], ["O", "4d", 0.25, 0, 0.0027], ["O", "8f", 0.1482, 0.3007, 0.8973], ["F", "4e", 0.25, 0.5, 0.0125]], "relaxed_in": "r²SCAN", "starting_structure": "a measured one from the Crystallography Open Database"}, "ground_state": {"method": "r²SCAN", "program": "our DFT code", "energy_above_hull_meV_per_atom": 0, "magnetic_order": "none"}, "notes_on_the_results": {"notes": ["The perfect crystal gains by a distortion that a defect or a carrier set off in another calculation, so it is probably unstable at 0 K, and these numbers are for the undistorted form.", "Charges from +1 to −1 were calculated, in a supercell of 128 atoms whose images lie 10.7 Å apart. There, at one mean-value k-point, away from Γ, VASP relaxed five defect structures with PBEsol, and then, with r²SCAN, the best at each charge that the defect held. A relaxation stops, often at its first step in the second functional, once it is predicted to gain under 4 meV more in the first or 8 meV in the second, and that gain is counted. One that runs out of steps may have up to 50 meV left. The size correction (after Kumagai and Oba) uses a static permittivity taken as 11 to over 200 by axis. In our DFT code's perturbation theory with r²SCAN a polar vibration is imaginary, at 50i cm⁻¹, so the crystal has no static permittivity of its own, and that vibration is taken as real and very soft.", "VASP then ran DD-RSH-CAM on two of the defect's structures and on the perfect cell, with the atoms held. Those are the states that were stable in r²SCAN or might become so, and the hybrid hasn't tested any other charge. The valence-band top is the perfect cell's highest level, moved by r²SCAN's step from its k-point to the true top, and the gap of 5.6 eV is DD-RSH-CAM's by our DFT code. These values leave out spin–orbit coupling, which narrows the ground state's gap by 0.42 eV. DD-RSH-CAM's share of exact exchange falls from 100% at short range to 27% at long range, which is the inverse of the crystal's electronic permittivity, and is half way between at 0.3 Å.", "As the Fermi level rises through the gap, the defect's charge goes from +1 to 0. (+1/0) is shallow: no deeper state of its electron was found, and a hydrogen-like model with a calculated band mass of 0.51 free-electron masses binds it by under 0.01 eV. No negative state was found to be stable in the gap.", "Counting from the valence-band top, the study from r²SCAN's energies, in HSE06's gap of 4.0 eV, has (+1/0) shallow, under 0.01 eV from the conduction-band bottom by a hydrogen-like model.", "At a charge of +1, its 4 nearest Ca (at first 2.29 to 2.36 Å away) move about 0.2 Å outwards, and its 4 nearest F (at first 2.68 Å away) move about 0.2 Å inwards.", "In DD-RSH-CAM some of the charge is in a band at a charge of 0, so that state is left out.", "These further numbers aren't settled. A state at a charge of 0 isn't counted, since some of the charge is in a band. If it is counted, then by DD-RSH-CAM's own states, at +1 and 0, (+1/0) lies 0.15 eV below the conduction-band bottom. The energy of so spread an electron depends on the cell. At its one k-point, the perfect crystal's lowest empty level lies 0.35 eV above the conduction-band bottom, and the electron gains up to 0.40 eV by exchange with itself.", "A shallow level's depth isn't the hybrid's own, since the model takes its mass and permittivity from the study in r²SCAN. In our tests on nine oxides of Zn, Cd or main-group metals, DD-RSH-CAM's gap was always wider than the measured one, by 0.7 eV on average. So this gap may be too wide, and levels may lie nearer one edge or both than is given.", "The remaining notes are on the crystal's structure and ground state.", "Without spin–orbit coupling, a wide gap in r²SCAN of an oxide of Bi is typically within about 10% of the measured edge of absorption."]}, "run_times": {"this_property": ["Our DFT code, r²SCAN DFPT permittivity and Born charges with their ground state (32 atoms, 36 k-points, further k-points of its own for the field's response): 50 s on 16 vCPUs (AMD EPYC).", "Our DFT code, RPA@r²SCAN dielectric matrix at one q-point with its ground state (32 atoms, 2 k-points, 1,627 empty bands, 150 eV screening cutoff): 75 s on 16 vCPUs (Intel Xeon).", "Our DFT code, DD-RSH-CAM single point (32 atoms, 36 k-points): 5.8 min on 16 vCPUs (AMD EPYC).", "Our DFT code, DD-RSH-CAM's screened stand-in single point with band energies (32 atoms, 36 k-points, bands at 1 k-point): 4.8 min on 16 vCPUs (AMD EPYC).", "Our DFT code, r²SCAN single point (32 atoms, 36 k-points): 18 s on 4 vCPUs (AMD EPYC).", "Our DFT code, r²SCAN single point (32 atoms, 100 k-points): 11 s on 16 vCPUs (AMD EPYC).", "Our DFT code, HSE06 single point with band energies (32 atoms, 36 k-points, bands at 1 k-point): 4.5 min on 16 vCPUs (AMD EPYC).", "Our DFT code, r²SCAN single point with band energies (32 atoms, 64 k-points, bands at 4 k-points): 11 s on 16 vCPUs (AMD EPYC).", "Our DFT code, r²SCAN DFPT Γ-point phonons, permittivity and Born charges with their ground state (32 atoms, 36 k-points, further k-points of its own for the field's response): 2.8 min on 16 vCPUs (AMD EPYC).", "pydefect, finite-size charge corrections, 6 runs: 4 to 6 s each on 4 vCPUs (AMD EPYC), summing to 29 s.", "Its runs, timed or not, include those on the perfect crystal, and the semilocal search for the defect's structures."]}}